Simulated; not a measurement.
{"material": "Ta₂Co on ZnO(0001)", "family": "contacts to zinc oxide and gallium oxide", "design": {"semiconductor": "ZnO", "face": "(0001)", "contact": "Ta2Co"}, "name": "Ta₂Co on ZnO(0001)", "semiconductor": "ZnO", "semiconductor_face": "(0001)", "contact": "Ta2Co", "contact_structure": "relaxed from COD 1524529", "contact_space_group": "I4/mcm", "spin": "none, so any magnetic order is left out", "terminating_element": null, "segregated_element": null, "method": "Periodic cells of alternating semiconductor and contact, each with two interfaces and its own orientation of the contact, which takes the strain. The learned potential PET-MAD chose each cell's endings and arrangement. Our DFT code then relaxed all but the semiconductor's middle in r²SCAN (PAW, 480 eV). A barrier joins r²SCAN's Fermi level to the bulk's HSE06 band edges through the electrostatic potential in that middle, with spin–orbit coupling in the valence edge. It is the named face's, and the interface energy is the mean of that face's and the opposite one's. The interface energy is against the bulk semiconductor and the strained contact, whose strain energy is the learned potential's, at the chemical potentials given, which are in the middle of any range that is left free, and against the pure element for any added atoms. That with no reservoir has each cell at the potentials that favour it least, of those that the two crystals allow. A relaxation has settled once its forces are under 0.12 eV/Å and the next step promises under 0.03 eV, or once they are under 0.35 eV/Å and two steps have gained under 0.03 eV.", "check_against_measurements": {"summary": "This method failed its comparison with measurements on such contacts. Against published electron barriers of 28 contacts on ZnO and β-Ga₂O₃, it was 0.57 eV off (root mean square), and 0.28 eV too low on average. The difference between two contacts was 0.75 eV off, which is worse than the 0.25 eV of predicting none, as it makes barriers vary with the metal far more than measured ones do. Compounds and interface energies are unchecked. That comparison came before the search was made to favour stoichiometric faces, and a rerun of most of its cases was still worse than predicting none. The calculated gaps of ZnO and β-Ga₂O₃ are only 2.50 and 4.19 eV, against a measured 3.35 (as quoted in Allen's thesis, University of Canterbury, 2008) and 4.88 (as quoted by Mock et al., Physical Review B 96, 245205, 2017), so hole barriers are probably too low. So these values are this method's, and aren't known to be a real contact's.", "properties": {}}, "notes": ["on this polar face the barrier is rough, as the potential's slope in the semiconductor's middle is followed in a straight line to the face", "every interface is clean and at 0 K; the search lets the outer 3 to 4 Å of each crystal mix, which for a reactive metal can take up most or all of the contact, as that may be only 11 Å thick", "the search is short and can miss the lowest arrangement, and the barriers have no image lowering or band bending", "the k-mesh is shifted to leave out the zone's centre, so states at a band's very edge aren't sampled; a negative barrier means that the Fermi level lies in the band, and its size is rough", "VASP supplied the band edges' small steps from the k-mesh to the true extrema, and the spin–orbit shift", "in choosing the cells, any more or less O than a stoichiometric face has was priced at whichever end of the semiconductor's range of chemical potentials favours it least", "the search could add or remove outer atoms, so the element that meets the contact needn't be the one that usually ends this face"], "caution": "Some of these results are doubtful; see the notes after them.", "electron_barrier_eV": -1.07, "hole_barrier_eV": 3.57, "hse06_band_gap_eV": 2.5, "interface_energy_J_per_m2": -1.9, "interface_energy_with_no_reservoir_J_per_m2": 0.13, "values_are": "means over the cells", "cells_without_a_result": 0, "barrier_standard_error_eV": 0.27, "barrier_standard_error_is": "from the 0.27 eV by which such a contact's cells usually scatter", "chemical_potentials_against_the_elements_eV": {"Zn": -1.64, "O": -1.64, "Ta": -0.14, "Co": -0.28}, "cells": [{"contact_face": "(110)", "contact_strains_percent": [-0.4, -0.4], "area_angstrom2": 63.6, "formula": "Co18O65Ta46Zn56", "electron_barrier_eV": -1.07, "hole_barrier_eV": 3.57, "interface_energy_J_per_m2": -1.9, "rough_electron_barrier_at_the_opposite_face_eV": 0.19, "depth_of_the_deepest_atom_whose_bonding_differs_from_the_bulks_angstrom": 5.5, "k_mesh": [4, 4, 1], "largest_force_eV_per_angstrom": 0.051, "relaxation_settled": true, "thickest_mixed_layer_angstrom": 1.1, "contact_atoms": 64, "contact_atoms_over_3.6_angstrom_from_the_semiconductors": 38, "structure_from_the_learned_potential": {"lattice_angstrom": [[-1.619, 8.415, 0.0], [-6.478, -5.61, 0.0], [-0.582, -1.615, 37.671]], "species": ["Ta", "Ta", "Ta", "Co", "Co", "Co", "Co", "Co", "Co", "Ta", "Ta", "Ta", "Ta", "Ta", "Ta", "Ta", "Ta", "Ta", "O", "Zn", "O", "O", "Ta", "O", "O", "O", "O", "O", "Zn", "Zn", "Zn", "Zn", "Zn", "Zn", "O", "O", "O", "O", "O", "O", "O", "Zn", "Zn", "Zn", "Zn", "Zn", "Zn", "Zn", "O", "O", "O", "O", "O", "O", "O", "Zn", "Zn", "Zn", "Zn", "Zn", "Zn", "Zn", "O", "O", "O", "O", "O", "O", "O", "Zn", "Zn", "Zn", "Zn", "Zn", "Zn", "Zn", "O", "O", "O", "O", "O", "O", "O", "Zn", "Zn", "Zn", "Zn", "Zn", "Zn", "Zn", "O", "O", "O", "O", "O", "O", "O", "Zn", "Zn", "Zn", "Zn", "Zn", "Zn", "Zn", "O", "O", "O", "O", "O", "O", "O", "Zn", "Zn", "Zn", "Zn", "Zn", "Zn", "Zn", "Zn", "Zn", "Zn", "O", "O", "O", "O", "Zn", "Zn", "Zn", "O", "O", "Zn", "O", "O", "O", "O", "O", "O", "O", "Ta", "O", "O", "Ta", "Ta", "Ta", "Ta", "Ta", "Ta", "Ta", "Ta", "Ta", "Ta", "Ta", "Co", "Co", "Co", "Co", "Co", "Co", "Ta", "Ta", "Ta", "Ta", "Ta", "Ta", "Ta", "Ta", "Ta", "Ta", "Ta", "Ta", "Co", "Co", "Co", "Co", "Co", "Co", "Ta", "Ta", "Ta", "Ta", "Ta", "Ta", "Ta", "Ta", "Ta"], "cartesian_positions_angstrom": [[-0.517, 0.617, -15.722], [-3.733, 4.341, -15.673], [-5.336, -0.326, -15.664], [-6.959, 1.53, -14.939], [-6.18, -2.654, -14.9], [-2.93, 6.687, -14.89], [-2.122, 2.476, -14.842], [-3.715, -2.194, -14.851], [-4.548, 2.009, -14.833], [-6.197, 3.895, -14.254], [-1.307, 4.807, -14.134], [-2.902, 0.167, -14.078], [-1.793, 7.589, -12.887], [-5.075, -1.716, -12.823], [-3.558, 3.046, -12.739], [-0.775, 2.042, -12.726], [-3.957, 5.686, -12.74], [-5.678, 0.932, -12.705], [-1.824, 0.321, -12.382], [-6.472, 3.631, -11.745], [-4.533, 1.909, -11.377], [-3.665, -1.943, -11.372], [-1.441, 4.679, -11.246], [-2.056, 2.646, -11.238], [-6.283, -2.308, -11.235], [-2.366, 6.628, -11.138], [-3.522, 4.479, -11.1], [-6.263, 0.187, -10.738], [-4.519, -0.587, -10.013], [-3.079, 1.446, -10.02], [-1.939, -0.681, -10.019], [-6.76, 1.97, -9.997], [-6.09, -3.87, -9.908], [-5.114, 4.548, -9.949], [-1.597, 4.668, -8.492], [-4.85, -0.955, -8.136], [-3.257, 1.91, -8.12], [-4.842, 4.692, -8.078], [-6.51, 1.865, -8.109], [-6.489, -3.723, -8.077], [-1.605, -0.962, -8.086], [-6.549, -0.07, -7.598], [-3.115, 5.55, -7.588], [-1.647, 2.922, -7.588], [-3.229, 0.014, -7.446], [-4.841, -2.777, -7.425], [-4.874, 2.79, -7.468], [-1.653, 8.413, -7.425], [-4.857, -2.799, -5.49], [-6.491, -0.008, -5.61], [-3.239, 0.005, -5.502], [-4.864, 2.802, -5.518], [-0.006, 0.002, -5.488], [-1.619, 2.826, -5.601], [-3.219, 5.592, -5.597], [-6.502, -3.726, -4.898], [-1.614, 4.675, -4.9], [-4.882, -0.913, -4.896], [-6.478, 1.845, -4.901], [-1.627, -0.972, -4.9], [-3.218, 1.889, -4.902], [-4.836, 4.68, -4.903], [-6.478, -3.74, -2.929], [-1.619, 4.675, -2.929], [-4.858, -0.935, -2.929], [-6.478, 1.87, -2.929], [-1.619, -0.935, -2.929], [-3.239, 1.87, -2.929], [-4.858, 4.675, -2.929], [-4.858, -2.805, -2.296], [-6.478, 0.0, -2.296], [-3.239, 0.0, -2.296], [-4.858, 2.805, -2.296], [0.0, 0.0, -2.296], [-1.619, 2.805, -2.296], [-3.239, 5.61, -2.296], [-4.858, -2.805, -0.316], [-6.478, 0.0, -0.316], [-3.239, 0.0, -0.316], [-4.858, 2.805, -0.316], [0.0, 0.0, -0.316], [-1.619, 2.805, -0.316], [-3.239, 5.61, -0.316], [-6.478, -3.74, 0.316], [-1.619, 4.675, 0.316], [-4.858, -0.935, 0.316], [-6.478, 1.87, 0.316], [-1.619, -0.935, 0.316], [-3.239, 1.87, 0.316], [-4.858, 4.675, 0.316], [-6.478, -3.74, 2.296], [-1.619, 4.675, 2.296], [-4.858, -0.935, 2.296], [-6.478, 1.87, 2.296], [-1.619, -0.935, 2.296], [-3.239, 1.87, 2.296], [-4.858, 4.675, 2.296], [-4.858, -2.805, 2.929], [-6.478, 0.0, 2.929], [-3.239, 0.0, 2.929], [-4.858, 2.805, 2.929], [0.0, 0.0, 2.929], [-1.619, 2.805, 2.929], [-3.239, 5.61, 2.929], [-4.86, -2.801, 4.904], [-6.447, -0.028, 4.959], [-3.222, 0.032, 4.893], [-4.879, 2.77, 4.952], [-0.014, 0.017, 4.962], [-1.635, 2.838, 4.932], [-3.229, 5.598, 4.948], [-6.5, -3.702, 5.505], [-1.598, 4.68, 5.606], [-4.804, -0.907, 5.668], [-6.507, 1.833, 5.539], [-1.635, -0.945, 5.304], [-3.224, 1.885, 5.533], [-4.865, 4.65, 5.474], [-4.808, -2.43, 7.582], [-4.906, 2.711, 7.975], [-3.473, 5.428, 8.312], [-4.993, 4.603, 7.485], [-1.816, 4.678, 7.596], [-6.478, -3.52, 7.533], [-6.647, 1.926, 7.558], [-6.433, -5.309, 8.235], [-1.708, 2.813, 8.241], [-6.975, 0.234, 8.44], [-3.232, 1.72, 7.55], [-1.567, -0.98, 8.448], [-3.463, -0.254, 7.858], [-5.445, -0.742, 9.089], [-1.208, 3.272, 10.264], [-6.893, -4.896, 10.321], [-7.864, 0.385, 10.382], [-6.144, 2.267, 10.451], [-3.639, 4.598, 10.353], [-6.268, 4.937, 10.477], [-5.775, -1.913, 10.551], [-3.096, 1.232, 10.504], [-3.19, -1.359, 10.548], [-2.835, 7.358, 10.58], [-4.299, 2.728, 10.684], [-2.085, 4.578, 11.846], [-1.538, 1.813, 11.865], [-7.027, 3.619, 11.916], [-4.837, 5.529, 11.982], [-6.471, 0.889, 12.004], [-3.745, -0.052, 12.086], [-5.911, -1.902, 13.359], [-2.723, 7.398, 13.388], [-4.328, 2.756, 13.386], [-6.754, -4.278, 14.081], [-5.14, 0.404, 14.151], [-3.494, 5.044, 14.108], [-2.693, 0.903, 14.112], [-7.577, -0.058, 14.09], [-5.959, 4.618, 14.096], [-1.866, 3.208, 14.832], [-6.769, 2.28, 14.872], [-3.508, -1.482, 14.882], [-1.343, 0.362, 16.276], [-6.211, -0.569, 16.273], [-4.595, 4.11, 16.271], [-4.057, 1.373, 16.278], [-2.444, 6.047, 16.279], [-5.684, -3.307, 16.267], [-3.511, -1.469, 17.686], [-1.887, 3.207, 17.669], [-6.758, 2.274, 17.683], [-2.707, 0.879, 18.428], [-7.56, -0.071, 18.433], [-5.942, 4.611, 18.428], [-5.131, 0.402, 18.427], [-3.512, 5.068, 18.428], [-6.753, -4.262, 18.433], [-4.325, 2.739, 19.197], [-2.709, 7.418, 19.187], [-5.933, -1.932, 19.203], [-3.78, -0.098, 20.616], [-2.165, 4.576, 20.59], [-7.008, 3.648, 20.592], [-6.476, 0.907, 20.59], [-4.872, 5.587, 20.606], [-1.639, 1.829, 20.598]]}, "structure_relaxed_in_r2scan": {"lattice_angstrom": [[-1.619, 8.415, 0.0], [-6.478, -5.61, 0.0], [-0.594, -1.61, 37.683]], "species": ["Ta", "Ta", "Ta", "Co", "Co", "Co", "Co", "Co", "Co", "Ta", "Ta", "Ta", "Ta", "Ta", "Ta", "Ta", "Ta", "Ta", "O", "Zn", "O", "O", "Ta", "O", "O", "O", "O", "O", "Zn", "Zn", "Zn", "Zn", "Zn", "Zn", "O", "O", "O", "O", "O", "O", "O", "Zn", "Zn", "Zn", "Zn", "Zn", "Zn", "Zn", "O", "O", "O", "O", "O", "O", "O", "Zn", "Zn", "Zn", "Zn", "Zn", "Zn", "Zn", "O", "O", "O", "O", "O", "O", "O", "Zn", "Zn", "Zn", "Zn", "Zn", "Zn", "Zn", "O", "O", "O", "O", "O", "O", "O", "Zn", "Zn", "Zn", "Zn", "Zn", "Zn", "Zn", "O", "O", "O", "O", "O", "O", "O", "Zn", "Zn", "Zn", "Zn", "Zn", "Zn", "Zn", "O", "O", "O", "O", "O", "O", "O", "Zn", "Zn", "Zn", "Zn", "Zn", "Zn", "Zn", "Zn", "Zn", "Zn", "O", "O", "O", "O", "Zn", "Zn", "Zn", "O", "O", "Zn", "O", "O", "O", "O", "O", "O", "O", "Ta", "O", "O", "Ta", "Ta", "Ta", "Ta", "Ta", "Ta", "Ta", "Ta", "Ta", "Ta", "Ta", "Co", "Co", "Co", "Co", "Co", "Co", "Ta", "Ta", "Ta", "Ta", "Ta", "Ta", "Ta", "Ta", "Ta", "Ta", "Ta", "Ta", "Co", "Co", "Co", "Co", "Co", "Co", "Ta", "Ta", "Ta", "Ta", "Ta", "Ta", "Ta", "Ta", "Ta"], "cartesian_positions_angstrom": [[-0.541, 0.585, -15.728], [-3.736, 4.323, -15.664], [-5.369, -0.325, -15.647], [-6.982, 1.554, -14.927], [-6.2, -2.683, -14.928], [-2.95, 6.691, -14.864], [-2.134, 2.449, -14.819], [-3.732, -2.198, -14.831], [-4.56, 1.982, -14.828], [-6.21, 3.891, -14.292], [-1.323, 4.806, -14.078], [-2.903, 0.172, -14.118], [-1.813, 7.591, -12.87], [-5.124, -1.748, -12.85], [-3.584, 3.032, -12.75], [-0.811, 2.019, -12.74], [-3.969, 5.688, -12.743], [-5.72, 0.945, -12.683], [-1.895, 0.303, -12.4], [-6.422, 3.627, -11.758], [-4.592, 1.924, -11.33], [-3.682, -1.856, -11.408], [-1.459, 4.647, -11.298], [-2.08, 2.622, -11.265], [-6.305, -2.366, -11.23], [-2.45, 6.575, -11.183], [-3.534, 4.443, -11.114], [-6.275, 0.116, -10.732], [-4.525, -0.64, -10.014], [-3.115, 1.443, -10.026], [-1.91, -0.655, -10.018], [-6.829, 1.934, -10.061], [-5.991, -3.905, -9.911], [-5.106, 4.626, -9.964], [-1.584, 4.672, -8.414], [-4.831, -0.935, -8.119], [-3.252, 1.921, -8.11], [-4.816, 4.706, -8.064], [-6.506, 1.87, -8.161], [-6.47, -3.716, -8.077], [-1.584, -0.962, -8.077], [-6.53, -0.051, -7.598], [-3.102, 5.557, -7.565], [-1.631, 2.912, -7.586], [-3.2, 0.03, -7.454], [-4.825, -2.772, -7.432], [-4.879, 2.803, -7.494], [-1.631, 8.423, -7.436], [-4.849, -2.794, -5.489], [-6.48, 0.0, -5.6], [-3.23, 0.011, -5.505], [-4.865, 2.803, -5.53], [0.005, 0.006, -5.492], [-1.612, 2.824, -5.586], [-3.212, 5.597, -5.567], [-6.491, -3.721, -4.9], [-1.601, 4.677, -4.903], [-4.869, -0.908, -4.901], [-6.472, 1.852, -4.901], [-1.617, -0.961, -4.903], [-3.22, 1.896, -4.909], [-4.831, 4.679, -4.906], [-6.478, -3.74, -2.929], [-1.619, 4.675, -2.929], [-4.858, -0.935, -2.929], [-6.478, 1.87, -2.929], [-1.619, -0.935, -2.929], [-3.239, 1.87, -2.929], [-4.858, 4.675, -2.929], [-4.858, -2.805, -2.296], [-6.478, 0.0, -2.296], [-3.239, 0.0, -2.296], [-4.858, 2.805, -2.296], [0.0, 0.0, -2.296], [-1.619, 2.805, -2.296], [-3.239, 5.61, -2.296], [-4.858, -2.805, -0.316], [-6.478, 0.0, -0.316], [-3.239, 0.0, -0.316], [-4.858, 2.805, -0.316], [0.0, 0.0, -0.316], [-1.619, 2.805, -0.316], [-3.239, 5.61, -0.316], [-6.478, -3.74, 0.316], [-1.619, 4.675, 0.316], [-4.858, -0.935, 0.316], [-6.478, 1.87, 0.316], [-1.619, -0.935, 0.316], [-3.239, 1.87, 0.316], [-4.858, 4.675, 0.316], [-6.478, -3.74, 2.296], [-1.619, 4.675, 2.296], [-4.858, -0.935, 2.296], [-6.478, 1.87, 2.296], [-1.619, -0.935, 2.296], [-3.239, 1.87, 2.296], [-4.858, 4.675, 2.296], [-4.858, -2.805, 2.929], [-6.478, 0.0, 2.929], [-3.239, 0.0, 2.929], [-4.858, 2.805, 2.929], [0.0, 0.0, 2.929], [-1.619, 2.805, 2.929], [-3.239, 5.61, 2.929], [-4.863, -2.787, 4.901], [-6.426, -0.031, 4.966], [-3.201, 0.043, 4.882], [-4.871, 2.789, 4.943], [0.004, 0.02, 4.958], [-1.624, 2.847, 4.917], [-3.222, 5.606, 4.945], [-6.496, -3.694, 5.525], [-1.586, 4.685, 5.615], [-4.768, -0.908, 5.665], [-6.486, 1.835, 5.555], [-1.616, -0.938, 5.288], [-3.214, 1.904, 5.534], [-4.871, 4.672, 5.501], [-4.849, -2.4, 7.659], [-4.876, 2.728, 8.024], [-3.476, 5.422, 8.327], [-5.021, 4.639, 7.492], [-1.826, 4.668, 7.591], [-6.49, -3.544, 7.537], [-6.621, 1.921, 7.557], [-6.411, -5.322, 8.251], [-1.704, 2.81, 8.286], [-6.981, 0.234, 8.444], [-3.197, 1.718, 7.521], [-1.54, -0.99, 8.44], [-3.399, -0.244, 7.836], [-5.521, -0.908, 8.972], [-1.234, 3.273, 10.302], [-6.906, -4.927, 10.327], [-7.862, 0.377, 10.364], [-6.166, 2.296, 10.483], [-3.64, 4.613, 10.372], [-6.287, 4.96, 10.516], [-5.783, -1.889, 10.615], [-3.085, 1.249, 10.506], [-3.18, -1.375, 10.51], [-2.828, 7.342, 10.596], [-4.304, 2.73, 10.681], [-2.079, 4.563, 11.888], [-1.531, 1.803, 11.906], [-7.018, 3.626, 11.955], [-4.824, 5.527, 12.008], [-6.473, 0.869, 12.036], [-3.769, -0.078, 12.073], [-5.972, -1.933, 13.398], [-2.736, 7.393, 13.378], [-4.346, 2.746, 13.366], [-6.782, -4.299, 14.117], [-5.157, 0.374, 14.169], [-3.523, 5.028, 14.1], [-2.735, 0.88, 14.12], [-7.604, -0.075, 14.14], [-5.982, 4.605, 14.141], [-1.912, 3.181, 14.885], [-6.769, 2.262, 14.894], [-3.525, -1.491, 14.906], [-1.368, 0.351, 16.282], [-6.237, -0.581, 16.296], [-4.608, 4.101, 16.279], [-4.071, 1.374, 16.299], [-2.46, 6.044, 16.29], [-5.695, -3.305, 16.29], [-3.545, -1.482, 17.692], [-1.92, 3.189, 17.693], [-6.771, 2.265, 17.686], [-2.733, 0.857, 18.464], [-7.588, -0.08, 18.459], [-5.97, 4.606, 18.452], [-5.156, 0.386, 18.452], [-3.541, 5.061, 18.463], [-6.781, -4.277, 18.456], [-4.346, 2.737, 19.223], [-2.733, 7.404, 19.193], [-5.966, -1.943, 19.229], [-3.807, -0.097, 20.644], [-2.189, 4.565, 20.646], [-7.038, 3.634, 20.601], [-6.499, 0.92, 20.592], [-4.898, 5.594, 20.638], [-1.662, 1.849, 20.647]]}}], "notes_on_the_results": {"notes": ["in cell 1 one or more of the contact's atoms have at least four O neighbours, as in their oxide, which the mixed layer's thickness can miss; the barrier is that of this reacted interface", "in cell 1 the two interfaces together hold much more O than the semiconductor's formula gives, as the search could add and remove atoms; a real contact with less O to draw on could have another barrier", "at electron barriers under 0.37 eV the Fermi level is inside r²SCAN's own conduction band, whose electrons may hold the barrier up", "a negative interface energy may mean that the two crystals gain by reacting, or may come from where a free chemical potential was put in its range. The barrier is that of the arrangements found, and another search could give a different one", "the search could add or remove atoms at the chemical potentials given, as if from a reservoir, and the interface energy includes what that gained; had the two crystals been their only source, with pure elements left over, the same cells would give 0.13 J/m², or less if those elements reacted in turn"]}, "run_times": ["structure search with the learned potential PET-MAD (185 atoms): 1,075 s on 16 vCPUs (AMD EPYC).", "r²SCAN relaxation in our DFT code (185 atoms): 557 s on 16 vCPUs (Intel Xeon).", "r²SCAN single point in our DFT code (185 atoms): 1,910 s on 16 vCPUs (Intel Xeon)."]}